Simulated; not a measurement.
{"material": "Pm-3m CoAl(110) on P6₃/mmc TiSe(10-10)", "family": "joints between two conductors", "design": {"substrate": "TiSe", "film": "CoAl", "fit": 1}, "method": "One abrupt interface between two stoichiometric slabs in vacuum, at 0 K, with the film strained to the substrate. Each crystal was relaxed beforehand in r²SCAN+rVV10 in VASP. The learned potential PET-MAD ranked its faces and endings, and with D3 chose the arrangement, and but for a ferromagnet set the film's thinning and inner displacements and each slab's far face, which DFT holds as they are. r²SCAN+rVV10 in our DFT code (PAW, 480 eV, dipole correction) relaxed up to 6 Å on each side of the interface, and the same atoms of each slab alone, for up to three pairs of endings. The values are those of the pair with the highest work of separation less what its two cuts cost in the potential.", "check_against_measurements": {"summary": "The works were compared with published values for 30 pairs. The 6 pairs of solid elements, whose values rest on estimated surface energies, were 0.27 J/m² off (root mean square), but the 24 of a metal on a carbide, nitride or boride, mostly measured as liquid drops and then raised by 28% (the median by which the solid metals' calculated surface energies exceed their liquids' measured surface tensions), were 1.3 J/m² too high on average, and their differences hardly beat predicting none (1.15 against 1.26 J/m²). The work functions of 41 faces, nearly all of elements, were 0.31 eV off, and 0.11 eV too low on average. Works between other compounds, and the distance, are unchecked. About a fifth of the library was added after this comparison: most of its magnets, ordered alloys and semimetals, every crystal of over 24 atoms, and those with Pr, Nd or a noble gas.", "properties": {"work of separation": {"bar": "missed, with an error in a change of 1.18 J/m², against a bar of 0.45 and 1.44 for predicting no change", "least_change_taken_as_resolved": "1.45 J/m²"}, "contact potential": {"bar": "missed, with an error in a change of 0.41 eV, against a bar of 0.30 and 0.82 for predicting no change", "least_change_taken_as_resolved": "0.45 eV"}}}, "warnings": ["Nothing tests whether the two crystals would react, or whether this interface could be grown. Other faces, endings or oxygen contents can give very different values."], "substrate": {"formula": "TiSe", "space_group": "P6_3/mmc", "lattice_lengths_A": [3.415, 3.415, 6.753], "face": "(10-10)", "cells_in_the_ending": 1, "outer_planes_before_relaxing": "Se, Ti₂ at 1.0 Å, Se at 2.0 Å, Se at 3.0 Å", "bare_work_function_eV": 3.95}, "film": {"formula": "CoAl", "space_group": "Pm-3m", "lattice_lengths_A": [2.817, 2.817, 2.817], "face": "(110)", "cells_in_the_ending": 1, "outer_planes_before_relaxing": "CoAl, CoAl at 2.0 Å", "bare_work_function_eV": 4.96}, "fit": "10 cells of CoAl(110) on 5 of TiSe(10-10), with [1-1-3] along [2-423], in 115.3 Å² and 200 atoms; the film is strained by +2.9% and −0.1% in the plane and −0.5% along its normal", "values": {"work_of_separation_J_per_m2": 1.8, "shortest_distance_across_A": 2.24, "contact_potential_eV": 1.02}, "standard_errors": {}, "definitions": {"work_of_separation_J_per_m2": "The energy to part the interface into two relaxed slabs, with the film still strained.", "shortest_distance_across_A": "The shortest distance between an atom of the substrate and one of the film.", "contact_potential_eV": "The film's work function less the substrate's, on the bare faces that join."}, "search": ["the learned potential PET-MAD, with D3's dispersion, relaxed 32 placings, and has a work of separation of 2.00 J/m² for this one", "TiSe ends, before relaxing and in one cell of its face, in Se, Ti₂ at 1.0 Å, Se at 2.0 Å, Se at 3.0 Å", "CoAl ends, before relaxing and in one cell of its face, in CoAl, CoAl at 2.0 Å"], "other_endings": [], "bonding": "shortest distance across 2.24 Å (Co–Se, the film's atom first); contacts within 1.17 times their covalent radii and 0.7 Å of both atoms' shortest: Co–Se 5.2 per nm² at 2.24–2.46 Å, Co–Ti 7.8 per nm² at 2.31–3.26 Å, Al–Se 5.2 per nm² at 2.42–2.79 Å, Al–Ti 11.3 per nm² at 2.85–3.08 Å", "structure": {"cell_A": [[-6.829, 6.753, 0.0], [-10.244, -6.753, 0.0], [0.0, 0.0, 35.84]], "symbols": "Se Ti Ti Se Se Ti Ti Se Se Ti Ti Se Se Ti Ti Se Se Ti Ti Se Se Ti Ti Se Se Ti Ti Se Se Ti Ti Se Se Ti Ti Se Se Ti Ti Se Se Ti Ti Se Se Ti Ti Se Se Ti Ti Se Se Ti Ti Se Se Ti Ti Se Se Ti Ti Se Se Ti Ti Se Se Ti Ti Se Se Ti Ti Se Se Ti Ti Se Co Al Co Al Co Al Co Al Co Al Co Al Co Al Co Al Co Al Co Al Co Al Co Al Co Al Co Al Co Al Co Al Co Al Co Al Co Al Co Al Co Al Co Al Co Al Co Al Co Al Co Al Co Al Co Al Co Al Co Al Co Al Co Al Co Al Co Al Co Al Co Al Co Al Co Al Co Al Co Al Co Al Co Al Co Al Co Al Co Al Co Al Co Al Co Al Co Al Co Al Co Al Co Al Co Al Co Al Co Al Co Al Co Al Co Al Co Al Co Al", "substrate_atoms": 80, "positions_from_the_learned_potential_A": [[-13.66, 1.69, 6.68], [-11.95, 0.2, 7.97], [-11.95, 3.18, 7.96], [-3.42, -1.69, 8.55], [-11.96, 1.69, 9.88], [-10.25, -0.04, 10.67], [-10.25, 3.42, 10.67], [-5.12, -1.69, 11.68], [-13.66, 1.67, 12.67], [-11.91, -0.03, 13.64], [-5.15, -3.37, 13.62], [-3.43, -1.73, 14.65], [-11.91, 1.68, 15.56], [-13.25, -0.02, 16.74], [-6.83, -3.48, 16.66], [-5.11, -1.66, 17.43], [-10.25, 1.69, 6.68], [-8.54, 0.2, 7.97], [-8.54, 3.18, 7.96], [-6.83, 5.07, 8.55], [-8.54, 1.69, 9.88], [-6.83, -0.04, 10.67], [-6.83, 3.42, 10.67], [-8.54, 5.07, 11.68], [-10.25, 1.69, 12.67], [-8.55, 0.01, 13.63], [-8.55, 3.36, 13.6], [-6.84, 5.04, 14.65], [-8.53, 1.71, 15.71], [-10.32, 0.04, 16.89], [-10.4, 3.22, 16.76], [-8.64, 4.94, 17.32], [-6.83, 1.69, 6.68], [-5.12, 0.2, 7.97], [-5.12, 3.18, 7.96], [-13.66, -1.69, 8.55], [-5.13, 1.69, 9.88], [-3.42, -0.04, 10.67], [-13.66, -3.34, 10.67], [-15.37, -1.69, 11.68], [-6.83, 1.68, 12.67], [-5.11, -0.01, 13.63], [-5.11, 3.39, 13.62], [-13.66, -1.67, 14.63], [-5.14, 1.7, 15.56], [-6.68, 0.16, 16.72], [-6.7, 3.36, 16.91], [-15.34, -1.14, 17.32], [-3.42, 1.69, 6.68], [-1.71, 0.2, 7.97], [-11.95, -3.57, 7.96], [-10.24, -1.69, 8.55], [-1.71, 1.69, 9.88], [-6.83, 6.71, 10.67], [-10.25, -3.34, 10.67], [-11.95, -1.69, 11.68], [-3.41, 1.68, 12.67], [-1.71, 0.02, 13.78], [-11.96, -3.36, 13.56], [-10.22, -1.71, 14.67], [-12.02, -4.88, 15.64], [-3.39, 0.11, 16.64], [-3.78, 3.43, 16.7], [-11.95, -2.22, 17.34], [-10.25, -5.07, 6.68], [-15.37, 0.2, 7.97], [-8.54, -3.57, 7.96], [-6.83, -1.69, 8.55], [-8.54, -5.06, 9.88], [-13.66, -0.04, 10.67], [-6.83, -3.34, 10.67], [-8.54, -1.69, 11.68], [-10.25, -5.05, 12.69], [-15.41, -0.01, 13.58], [-8.49, -3.41, 13.75], [-6.81, -1.65, 14.65], [-8.44, -5.24, 15.64], [-0.36, 0.05, 16.55], [-9.85, -3.48, 16.66], [-8.42, -1.56, 17.32], [-3.74, 0.37, 29.01], [-1.35, -0.31, 29.16], [-1.87, 1.04, 27.09], [-3.23, -0.98, 27.13], [-3.74, 0.37, 25.15], [-1.36, -0.31, 25.15], [-1.86, 1.04, 23.18], [-3.23, -0.98, 23.18], [-3.76, 0.39, 21.23], [-1.36, -0.29, 21.21], [-1.86, 1.01, 19.18], [-3.22, -0.95, 19.36], [-7.5, -0.98, 29.01], [-5.11, -1.66, 29.16], [-5.62, -0.31, 27.09], [-6.99, -2.33, 27.13], [-7.5, -0.98, 25.15], [-5.11, -1.66, 25.15], [-5.62, -0.3, 23.18], [-6.99, -2.33, 23.18], [-7.5, -0.96, 21.22], [-5.11, -1.66, 21.23], [-5.6, -0.28, 19.22], [-7.0, -2.36, 19.37], [-11.25, -2.33, 29.01], [-8.87, -3.01, 29.16], [-9.38, -1.66, 27.09], [-10.75, -3.68, 27.13], [-11.26, -2.33, 25.15], [-8.87, -3.01, 25.15], [-9.38, -1.65, 23.18], [-10.75, -3.68, 23.19], [-11.25, -2.32, 21.22], [-8.86, -3.02, 21.22], [-9.4, -1.67, 19.3], [-10.73, -3.74, 19.31], [-9.55, 4.42, 29.01], [-7.16, 3.75, 29.16], [-7.67, 5.09, 27.09], [-9.04, 3.07, 27.13], [-9.55, 4.42, 25.15], [-7.16, 3.74, 25.15], [-7.67, 5.09, 23.18], [-9.04, 3.07, 23.19], [-9.55, 4.4, 21.22], [-7.15, 3.71, 21.2], [-7.64, 5.1, 19.3], [-9.01, 3.03, 19.25], [-6.47, -3.68, 29.01], [-10.92, 2.39, 29.16], [-4.6, -3.01, 27.09], [-12.8, 1.72, 27.13], [-6.48, -3.68, 25.15], [-10.92, 2.39, 25.15], [-4.6, -3.01, 23.18], [-12.8, 1.72, 23.2], [-6.46, -3.71, 21.23], [-10.92, 2.39, 21.19], [-4.62, -3.04, 19.22], [-12.84, 1.71, 19.11], [-10.23, -5.03, 29.01], [-14.67, 1.04, 29.16], [-8.36, -4.36, 27.09], [-9.72, -6.39, 27.13], [-10.23, -5.03, 25.15], [-14.67, 1.04, 25.15], [-8.36, -4.36, 23.18], [-9.72, -6.4, 23.19], [-10.23, -5.04, 21.26], [-14.69, 1.06, 21.17], [-8.36, -4.31, 19.19], [-9.74, -6.31, 19.26], [-4.77, 3.07, 29.01], [-12.62, -4.36, 29.16], [-13.14, -3.01, 27.09], [-4.26, 1.72, 27.13], [-4.77, 3.07, 25.15], [-12.62, -4.36, 25.15], [-13.13, -3.01, 23.18], [-4.25, 1.71, 23.2], [-4.73, 3.03, 21.23], [-12.61, -4.37, 21.17], [-13.09, -2.98, 19.24], [-4.21, 1.73, 19.1], [-8.52, 1.72, 29.01], [-6.13, 1.04, 29.16], [-6.65, 2.39, 27.09], [-8.01, 0.37, 27.13], [-8.53, 1.72, 25.15], [-6.14, 1.04, 25.15], [-6.64, 2.39, 23.18], [-8.01, 0.37, 23.19], [-8.52, 1.72, 21.24], [-6.13, 1.04, 21.19], [-6.62, 2.33, 19.13], [-8.04, 0.4, 19.24], [-12.28, 0.37, 29.01], [-9.89, -0.31, 29.16], [-10.4, 1.04, 27.09], [-11.77, -0.98, 27.13], [-12.28, 0.37, 25.15], [-9.89, -0.31, 25.15], [-10.41, 1.05, 23.18], [-11.77, -0.98, 23.18], [-12.32, 0.41, 21.23], [-9.9, -0.27, 21.2], [-10.43, 1.1, 19.12], [-11.78, -0.85, 19.34], [-16.04, -0.98, 29.01], [-13.65, -1.66, 29.16], [-14.16, -0.31, 27.09], [-5.28, 4.42, 27.13], [-16.04, -0.98, 25.15], [-13.65, -1.66, 25.15], [-14.16, -0.3, 23.17], [-5.28, 4.42, 23.18], [-16.05, -0.99, 21.21], [-13.65, -1.66, 21.21], [-14.21, -0.33, 19.23], [-5.27, 4.28, 19.34]], "relaxed_positions_A": [[-13.66, 1.69, 6.68], [-11.95, 0.2, 7.97], [-11.95, 3.18, 7.96], [-3.42, -1.69, 8.55], [-11.96, 1.69, 9.88], [-10.25, -0.04, 10.67], [-10.25, 3.42, 10.67], [-5.12, -1.69, 11.68], [-13.67, 1.69, 12.69], [-11.96, -0.01, 13.63], [-5.07, -3.4, 13.66], [-3.45, -1.71, 14.68], [-11.96, 1.63, 15.62], [-13.33, 0.05, 16.98], [-6.86, -3.49, 16.77], [-5.14, -1.64, 17.5], [-10.25, 1.69, 6.68], [-8.54, 0.2, 7.97], [-8.54, 3.18, 7.96], [-6.83, 5.07, 8.55], [-8.54, 1.69, 9.88], [-6.83, -0.04, 10.67], [-6.83, 3.42, 10.67], [-8.54, 5.07, 11.68], [-10.24, 1.65, 12.69], [-8.45, 0.01, 13.72], [-8.64, 3.37, 13.62], [-6.85, 5.03, 14.63], [-8.55, 1.74, 15.76], [-10.34, 0.13, 17.05], [-10.49, 3.18, 16.91], [-8.63, 4.88, 17.39], [-6.83, 1.69, 6.68], [-5.12, 0.2, 7.97], [-5.12, 3.18, 7.96], [-13.66, -1.69, 8.55], [-5.13, 1.69, 9.88], [-3.42, -0.04, 10.67], [-13.66, -3.34, 10.67], [-15.37, -1.69, 11.68], [-6.84, 1.71, 12.7], [-5.2, 0.01, 13.77], [-5.07, 3.38, 13.68], [-13.66, -1.68, 14.63], [-5.12, 1.72, 15.67], [-6.75, 0.03, 16.54], [-6.65, 3.24, 17.14], [-15.39, -1.26, 17.37], [-3.42, 1.69, 6.68], [-1.71, 0.2, 7.97], [-11.95, -3.57, 7.96], [-10.24, -1.69, 8.55], [-1.71, 1.69, 9.88], [-6.83, 6.71, 10.67], [-10.25, -3.34, 10.67], [-11.95, -1.69, 11.68], [-3.42, 1.65, 12.7], [-1.7, 0.01, 13.83], [-11.97, -3.37, 13.62], [-10.23, -1.68, 14.64], [-12.0, -4.9, 15.68], [-3.34, 0.09, 16.73], [-3.7, 3.43, 16.76], [-11.92, -2.1, 17.38], [-10.25, -5.07, 6.68], [-15.37, 0.2, 7.97], [-8.54, -3.57, 7.96], [-6.83, -1.69, 8.55], [-8.54, -5.06, 9.88], [-13.66, -0.04, 10.67], [-6.83, -3.34, 10.67], [-8.54, -1.69, 11.68], [-10.26, -5.07, 12.7], [-15.42, -0.02, 13.61], [-8.57, -3.42, 13.8], [-6.82, -1.74, 14.65], [-8.49, -5.26, 15.69], [-0.36, -0.0, 16.55], [-9.91, -3.42, 16.56], [-8.46, -1.59, 17.38], [-3.74, 0.38, 29.13], [-1.35, -0.3, 29.28], [-1.86, 1.05, 27.21], [-3.23, -0.97, 27.25], [-3.74, 0.38, 25.27], [-1.35, -0.3, 25.27], [-1.86, 1.06, 23.29], [-3.23, -0.97, 23.29], [-3.75, 0.4, 21.33], [-1.35, -0.28, 21.31], [-1.85, 0.99, 19.27], [-3.22, -0.96, 19.45], [-7.5, -0.97, 29.13], [-5.11, -1.65, 29.28], [-5.62, -0.3, 27.21], [-6.99, -2.32, 27.25], [-7.5, -0.97, 25.27], [-5.11, -1.65, 25.27], [-5.62, -0.29, 23.3], [-6.99, -2.32, 23.29], [-7.5, -0.95, 21.33], [-5.11, -1.64, 21.33], [-5.59, -0.27, 19.33], [-6.99, -2.33, 19.46], [-11.25, -2.32, 29.13], [-8.86, -3.0, 29.28], [-9.38, -1.65, 27.21], [-10.74, -3.67, 27.25], [-11.25, -2.32, 25.27], [-8.86, -3.0, 25.27], [-9.38, -1.64, 23.29], [-10.75, -3.67, 23.29], [-11.24, -2.31, 21.31], [-8.86, -3.01, 21.32], [-9.4, -1.65, 19.41], [-10.72, -3.74, 19.35], [-9.54, 4.43, 29.13], [-7.16, 3.76, 29.28], [-7.67, 5.11, 27.21], [-9.04, 3.08, 27.25], [-9.55, 4.43, 25.27], [-7.16, 3.76, 25.27], [-7.67, 5.1, 23.29], [-9.04, 3.08, 23.3], [-9.55, 4.42, 21.34], [-7.15, 3.73, 21.32], [-7.63, 5.12, 19.4], [-9.01, 3.04, 19.38], [-6.47, -3.67, 29.13], [-10.91, 2.41, 29.28], [-4.6, -3.0, 27.21], [-12.79, 1.73, 27.25], [-6.47, -3.67, 25.27], [-10.91, 2.41, 25.27], [-4.6, -3.0, 23.3], [-12.8, 1.74, 23.31], [-6.47, -3.69, 21.33], [-10.92, 2.41, 21.31], [-4.61, -3.03, 19.33], [-12.83, 1.74, 19.21], [-10.23, -5.02, 29.13], [-14.67, 1.06, 29.28], [-8.35, -4.35, 27.21], [-9.72, -6.37, 27.25], [-10.23, -5.02, 25.27], [-14.67, 1.05, 25.27], [-8.35, -4.35, 23.29], [-9.72, -6.38, 23.3], [-10.23, -5.02, 21.34], [-14.69, 1.07, 21.26], [-8.36, -4.28, 19.29], [-9.74, -6.3, 19.33], [-4.76, 3.08, 29.13], [-12.62, -4.35, 29.28], [-13.13, -3.0, 27.21], [-4.26, 1.73, 27.25], [-4.77, 3.08, 25.27], [-12.62, -4.35, 25.27], [-13.13, -3.0, 23.28], [-4.25, 1.72, 23.31], [-4.73, 3.03, 21.34], [-12.6, -4.36, 21.26], [-13.06, -2.97, 19.31], [-4.21, 1.76, 19.17], [-8.52, 1.73, 29.13], [-6.13, 1.06, 29.28], [-6.64, 2.4, 27.21], [-8.01, 0.38, 27.25], [-8.52, 1.73, 25.27], [-6.13, 1.05, 25.27], [-6.64, 2.4, 23.3], [-8.01, 0.38, 23.3], [-8.52, 1.72, 21.35], [-6.12, 1.05, 21.3], [-6.63, 2.38, 19.29], [-8.02, 0.43, 19.31], [-12.28, 0.38, 29.13], [-9.89, -0.3, 29.28], [-10.4, 1.05, 27.21], [-11.77, -0.97, 27.25], [-12.28, 0.38, 25.27], [-9.89, -0.3, 25.27], [-10.41, 1.06, 23.3], [-11.77, -0.97, 23.29], [-12.31, 0.43, 21.34], [-9.89, -0.26, 21.31], [-10.42, 1.11, 19.22], [-11.78, -0.83, 19.46], [-16.03, -0.97, 29.13], [-13.64, -1.65, 29.28], [-14.16, -0.3, 27.21], [-5.28, 4.43, 27.25], [-16.03, -0.97, 25.27], [-13.65, -1.65, 25.27], [-14.16, -0.29, 23.28], [-5.28, 4.43, 23.29], [-16.05, -0.98, 21.31], [-13.64, -1.65, 21.31], [-14.21, -0.32, 19.31], [-5.24, 4.3, 19.47]], "largest_force_eV_per_A": 0.071}, "run_times": ["structure search with the learned potential PET-MAD and D3 (200 atoms): 296 s on 16 vCPUs (AMD EPYC).", "r²SCAN+rVV10 relaxation of a slab in our DFT code, 3 runs (80 to 200 atoms): 75 to 1,238 s each on 16 vCPUs (AMD EPYC, Intel Xeon).", "r²SCAN+rVV10 single point of a slab in our DFT code (200 atoms): 377 s on 60 vCPUs (AMD EPYC).", "r²SCAN+rVV10 single point of a slab in our DFT code, 2 runs (80 to 120 atoms): 118 to 423 s each on 16 vCPUs (AMD EPYC)."]}